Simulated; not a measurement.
{"series": "Ga adatoms on Si(100), with different endings", "what_changes": "the surface's ending", "about": "These values are gathered from the members' own records, and the series may have further members that aren't given here. A pair of members is compared in the methods that have both. The methods disagree on it if two put it in opposite orders, each by more than any stated margin, and it's otherwise too close to tell if one is within that margin. Signs are counted likewise. A percentage is null where the mean size is within the margin. Agreement between methods doesn't show that they're right.", "quantities": [{"quantity": "barrier for hopping, in the easiest direction, in eV", "methods_and_checks": ["Plane-wave PAW in the DFT code. Sites and paths were searched on a learned potential that was corrected to each member's first method, and were converged in every semilocal one, while any hybrid's values are single points. A barrier for hopping is the highest saddle on the lowest route that was found from the adatom's lowest site to a copy of it, less that site's energy. On flat faces, mostly of metals, r²SCAN+rVV10's barriers have a median error of 26% against 87 measurements, which misses our mark of 20%. Only 9 of them weren't on metals."], "members": [{"member": "Si(100)-(2×1), with one Cl on each dimer atom", "note": "Its own record lists a doubt.", "r²SCAN+rVV10": 0.397, "rev-vdW-DF2": 0.335, "PBEsol": 0.551, "HSE06": 0.25}, {"member": "Si(100)-(2×1), with one H on each dimer atom", "note": "Its own record lists a doubt. The search's lowest site opens no bond of the surface's caps. A separate start, with the atom inside one of the surface's bonds to H, ended with one Si–H bond open, 0.21 eV higher in r²SCAN+rVV10. That is only a local minimum, and other such structures, which can be far lower, weren't sought.", "r²SCAN+rVV10": 0.125, "rev-vdW-DF2": 0.121, "PBEsol": 0.026, "HSE06": 0.111}, {"member": "Si(100)-(2×1), with one OH and one H on each dimer, and every OH on the same side of the row", "note": "Its own record lists a doubt, and the adatom is only metastable on the surface. The search's lowest site opens no bond of the surface's caps. A separate start, with the atom inside one of the surface's bonds to H, ended with one O–H bond open, 0.24 eV lower in r²SCAN+rVV10. So any barriers are those of a metastable adatom (though in rev-vdW-DF2 and PBEsol the search's site stays the lower), and the barrier to that reaction wasn't calculated. Any adsorption energy in this series is that of the opened structure in r²SCAN+rVV10, and otherwise the site's.", "r²SCAN+rVV10": 0.334, "rev-vdW-DF2": 0.366, "PBEsol": 0.175, "HSE06": 0.358}, {"member": "bare Si(100), with buckled dimers (p(2×2))", "note": "Its own record lists a doubt.", "r²SCAN+rVV10": 0.433, "rev-vdW-DF2": 0.375, "PBEsol": 0.426, "HSE06": 0.358}], "agreement": {"margin": 0.02, "all methods": {"on_each_member's_sign": {"agree": 4, "disagree": 0}, "on_each_pair's_order": {"agree": 3, "disagree": 2, "too_close_to_tell": 1}}, "rev-vdW-DF2 against r²SCAN+rVV10": {"on_each_member's_sign": {"agree": 4, "disagree": 0}, "on_each_pair's_order": {"agree": 4, "disagree": 1, "too_close_to_tell": 1}, "mean_difference": -0.023, "mean_absolute_difference_as_percent_of_the_mean_size": 12.1, "mean_absolute_difference_in_changes_between_members_as_percent_of_their_mean_size": 34.0}, "PBEsol against r²SCAN+rVV10": {"on_each_member's_sign": {"agree": 4, "disagree": 0}, "on_each_pair's_order": {"agree": 5, "disagree": 1}, "mean_difference": -0.0278, "mean_absolute_difference_as_percent_of_the_mean_size": 32.5, "mean_absolute_difference_in_changes_between_members_as_percent_of_their_mean_size": 104.5}, "HSE06 against r²SCAN+rVV10": {"on_each_member's_sign": {"agree": 4, "disagree": 0}, "on_each_pair's_order": {"agree": 4, "disagree": 1, "too_close_to_tell": 1}, "mean_difference": -0.053, "mean_absolute_difference_as_percent_of_the_mean_size": 20.2, "mean_absolute_difference_in_changes_between_members_as_percent_of_their_mean_size": 58.2}}}, {"quantity": "adsorption energy, in eV", "methods_and_checks": ["Plane-wave PAW in the DFT code. Sites and paths were searched on a learned potential that was corrected to each member's first method, and were converged in every semilocal one, while any hybrid's values are single points. An adsorption energy is from the clean slab and the free atom, and is negative where the atom binds. Against 26 measured adsorption energies of metal atoms, nearly all on metals, r²SCAN+rVV10's median error is 26% (0.53 eV; always guessing the measured median gives 15%), and it binds too strongly in 21. That misses our mark of 10%."], "members": [{"member": "Si(100)-(2×1), with one Cl on each dimer atom", "note": "Its own record lists a doubt.", "r²SCAN+rVV10": -1.669, "rev-vdW-DF2": -1.722, "PBEsol": -2.164, "HSE06+D3(BJ)": -1.831}, {"member": "Si(100)-(2×1), with one H on each dimer atom", "note": "Its own record lists a doubt. The search's lowest site opens no bond of the surface's caps. A separate start, with the atom inside one of the surface's bonds to H, ended with one Si–H bond open, 0.21 eV higher in r²SCAN+rVV10. That is only a local minimum, and other such structures, which can be far lower, weren't sought.", "r²SCAN+rVV10": -1.134, "rev-vdW-DF2": -1.133, "PBEsol": -1.546, "HSE06+D3(BJ)": -1.192}, {"member": "Si(100)-(2×1), with one OH and one H on each dimer, and every OH on the same side of the row", "note": "Its own record lists a doubt, and the adatom is only metastable on the surface. The search's lowest site opens no bond of the surface's caps. A separate start, with the atom inside one of the surface's bonds to H, ended with one O–H bond open, 0.24 eV lower in r²SCAN+rVV10. So any barriers are those of a metastable adatom (though in rev-vdW-DF2 and PBEsol the search's site stays the lower), and the barrier to that reaction wasn't calculated. Any adsorption energy in this series is that of the opened structure in r²SCAN+rVV10, and otherwise the site's.", "r²SCAN+rVV10": -1.646, "rev-vdW-DF2": -1.443, "PBEsol": -1.782}, {"member": "bare Si(100), with buckled dimers (p(2×2))", "note": "Its own record lists a doubt.", "r²SCAN+rVV10": -2.935, "rev-vdW-DF2": -2.731, "PBEsol": -3.111, "HSE06+D3(BJ)": -2.768}], "agreement": {"margin": 0.02, "all methods": {"on_each_member's_sign": {"agree": 4, "disagree": 0}, "on_each_pair's_order": {"agree": 6, "disagree": 0}}, "rev-vdW-DF2 against r²SCAN+rVV10": {"on_each_member's_sign": {"agree": 4, "disagree": 0}, "on_each_pair's_order": {"agree": 6, "disagree": 0}, "mean_difference": 0.0887, "mean_absolute_difference_as_percent_of_the_mean_size": 6.2, "mean_absolute_difference_in_changes_between_members_as_percent_of_their_mean_size": 17.9}, "PBEsol against r²SCAN+rVV10": {"on_each_member's_sign": {"agree": 4, "disagree": 0}, "on_each_pair's_order": {"agree": 6, "disagree": 0}, "mean_difference": -0.305, "mean_absolute_difference_as_percent_of_the_mean_size": 16.5, "mean_absolute_difference_in_changes_between_members_as_percent_of_their_mean_size": 24.2}, "HSE06+D3(BJ) against r²SCAN+rVV10": {"on_each_member's_sign": {"agree": 3, "disagree": 0}, "on_each_pair's_order": {"agree": 3, "disagree": 0}, "mean_difference": -0.0177, "mean_absolute_difference_as_percent_of_the_mean_size": 6.7, "mean_absolute_difference_in_changes_between_members_as_percent_of_their_mean_size": 18.3}}}, {"quantity": "barrier for hopping, in any other direction, in eV", "methods_and_checks": ["Plane-wave PAW in the DFT code. Sites and paths were searched on a learned potential that was corrected to each member's first method, and were converged in every semilocal one, while any hybrid's values are single points. A barrier for hopping is the highest saddle on the lowest route that was found from the adatom's lowest site to a copy of it, less that site's energy. On flat faces, mostly of metals, r²SCAN+rVV10's barriers have a median error of 26% against 87 measurements, which misses our mark of 20%. Only 9 of them weren't on metals."], "members": [{"member": "Si(100)-(2×1), with one H on each dimer atom", "note": "Its own record lists a doubt. The search's lowest site opens no bond of the surface's caps. A separate start, with the atom inside one of the surface's bonds to H, ended with one Si–H bond open, 0.21 eV higher in r²SCAN+rVV10. That is only a local minimum, and other such structures, which can be far lower, weren't sought.", "r²SCAN+rVV10": 0.268, "rev-vdW-DF2": 0.271, "PBEsol": 0.374, "HSE06": 0.173}, {"member": "Si(100)-(2×1), with one OH and one H on each dimer, and every OH on the same side of the row", "note": "Its own record lists a doubt, and the adatom is only metastable on the surface. The search's lowest site opens no bond of the surface's caps. A separate start, with the atom inside one of the surface's bonds to H, ended with one O–H bond open, 0.24 eV lower in r²SCAN+rVV10. So any barriers are those of a metastable adatom (though in rev-vdW-DF2 and PBEsol the search's site stays the lower), and the barrier to that reaction wasn't calculated. Any adsorption energy in this series is that of the opened structure in r²SCAN+rVV10, and otherwise the site's.", "r²SCAN+rVV10": 0.464, "rev-vdW-DF2": 0.504, "PBEsol": 0.499, "HSE06": 0.378}, {"member": "bare Si(100), with buckled dimers (p(2×2))", "note": "Its own record lists a doubt.", "r²SCAN+rVV10": 0.507, "rev-vdW-DF2": 0.43, "PBEsol": 0.431, "HSE06": 0.444}], "agreement": {"margin": 0.02, "all methods": {"on_each_member's_sign": {"agree": 3, "disagree": 0}, "on_each_pair's_order": {"agree": 2, "disagree": 1}}, "rev-vdW-DF2 against r²SCAN+rVV10": {"on_each_member's_sign": {"agree": 3, "disagree": 0}, "on_each_pair's_order": {"agree": 2, "disagree": 1}, "mean_difference": -0.0113, "mean_absolute_difference_as_percent_of_the_mean_size": 9.7, "mean_absolute_difference_in_changes_between_members_as_percent_of_their_mean_size": 49.0}, "PBEsol against r²SCAN+rVV10": {"on_each_member's_sign": {"agree": 3, "disagree": 0}, "on_each_pair's_order": {"agree": 2, "disagree": 1}, "mean_difference": 0.0217, "mean_absolute_difference_as_percent_of_the_mean_size": 17.5, "mean_absolute_difference_in_changes_between_members_as_percent_of_their_mean_size": 76.2}, "HSE06 against r²SCAN+rVV10": {"on_each_member's_sign": {"agree": 3, "disagree": 0}, "on_each_pair's_order": {"agree": 3, "disagree": 0}, "mean_difference": -0.0813, "mean_absolute_difference_as_percent_of_the_mean_size": 19.7, "mean_absolute_difference_in_changes_between_members_as_percent_of_their_mean_size": 13.4}}}]}